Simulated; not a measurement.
{"formula": "Fr2MoF6", "space_group": "I4/mmm", "property": "magnetic ordering temperature, exchange couplings and magnons", "method": {"name": "r²SCAN+U (U = 2.7 eV on Mo) fit to collinear orders' energies, with a classical Monte Carlo", "program": "The DFT code and UppASD 6.0.2", "known_error": "On oxides and fluorides with a U it was mostly too low, and came within a quarter of the measured ordering temperature for 7 of 9 in our first test but only 1 of 11 in a second, where it gave 0.1 to 2 times the measured one, and it was far too high for a ferromagnetic iodide."}, "notes": ["These values belong to the calculated collinear order, which may well not be the real one, and another order would have others.", "The couplings are from the energies of collinear orders, with the relaxed crystal held. 12 runs were made, in cells of up to 36 atoms. The k-meshes have 12 to 24 points.", "The values leave out spin–orbit coupling.", "The remaining notes are on the crystal's structure and ground state.", "Nearly all the compounds of Fr from which the hull is built are copies of like elements' compounds, so a missing competing phase is likelier than usual.", "The gap in r²SCAN+U may be too narrow, but a U on Mo or W can also open a gap in a crystal that is really a metal.", "r²SCAN+U can choose the wrong magnetic order, or give one to a crystal that really has none.", "With a U, an order of the d orbitals can distort a crystal far more than it really does."], "caution": "The crystal's structure or ground state is in some doubt; see the notes after the results.", "structure": {"cell": {"a": 6.447, "c": 9.718}, "sites": [["Fr", "4d", 0, 0.5, 0.25], ["Mo", "2a", 0, 0, 0], ["F", "4e", 0, 0, 0.2073], ["F", "8h", 0.2132, 0.2132, 0]], "relaxed_in": "r²SCAN+U (U = 2.7 eV on Mo)", "starting_structure": "a guess, made by putting other elements into another crystal's structure, with its cell estimated from like compounds, by learned potentials and a fit to DFT's volumes"}, "values": {"curie_temperature_K": null}, "ground_state": {"method": "r²SCAN+U", "program": "dft", "energy_above_hull_meV_per_atom": 0, "magnetic_order": "ferromagnetic", "kind_of_order_is_decided_in_this_method": false}, "notes_on_the_results": {"notes": ["They are fitted to E = −Σ J e·e over pairs of unit vectors, so a positive J favours parallel spins. There are 3 couplings, out to 9.1 Å, which take in those of longer bonds. Of the couplings, 1 is too small to tell from none, and taken as none. The fit misses the energies by 0.00 meV per spin, where those energies span 0.07 meV per spin. The spins are Mo 2.0 μB, by the orders' net moments. One of the orders lies 0.07 meV per spin below the calculated order.", "No coupling reaches 0.01 meV, so its spins are as good as free, and there are no values.", "The remaining notes are on the crystal's structure and ground state.", "The crystal's relaxation began in space group Fm-3m with 9 atoms in the primitive cell, and didn't keep that symmetry.", "The magnetic order is undecided, since the lowest states are too close to rank with confidence."]}, "run_times": {"this_property": ["r²SCAN+U single point, 10 runs (spin-polarised): from 20 s (36 atoms, 12 k-points) to 2.4 min (36 atoms, 18 k-points) on 16 vCPUs, summing to 7.7 min.", "r²SCAN+U single point, 2 runs (18 atoms, 24 k-points, spin-polarised): 43 to 64 s each on 4 vCPUs (Intel Xeon).", "Together these used 2.2 vCPU-hours."]}}